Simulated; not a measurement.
{"formula": "MgZrPt2Sb2", "space_group": "I-42d", "property": "lattice thermal conductivity", "of": {"temperature_K": 600}, "method": {"name": "the phonons' Boltzmann equation with three-phonon, four-phonon and isotope scattering, and wave-like tunnelling between branches, on forces from r²SCAN", "program": "The DFT code, phono3py 4.13 and FourPhonon 1.3, with our own scripts for the force constants", "known_error": "In our test of r²SCAN near 300 K on 44 crystals that are bonded in three dimensions, it lay typically 13% above single crystals' measured values and 50% above polycrystals', and one in ten was off by a factor of 2."}, "notes": ["The crystal is taken as perfectly ordered, and any mixing of its elements on one kind of site, as in a solid solution, would usually lower the conductivity, and greatly if their masses differ widely.", "The conductivity is a mean over directions, for the perfect lattice as it is at 0 K, whether or not that survives to this temperature.", "The force constants were fitted to the forces in 118 randomly displaced supercells, with Born charges found by perturbation theory with r²SCAN.", "The strongest bonds set the cubic forces' share, which says little of a loosely held atom.", "The carriers' medians are weighted by the heat that each mode carries, and that of the free path needn't be the product of the other two. These medians follow whichever modes still carry the heat, so more scattering can raise them.", "Branches are counted from the lowest at each wavevector.", "The phonons' mesh has 810 wavevectors, and a listed mode's share of the heat is that of all its equivalent wavevectors together. The modes nearest Γ also stand for the longer waves that the mesh misses, so their shares, and those of the lowest frequencies, depend on the mesh.", "Tunnelling between branches is in the conductivity, and is left out of the shares of the heat and of the medians.", "Wavevectors q are in the reciprocal axes of the conventional cell.", "The values leave out spin–orbit coupling.", "The remaining notes are on the crystal's structure and ground state.", "The ground state's two gaps alone don't show whether spin–orbit coupling has inverted the bands.", "With spin–orbit coupling a gap in r²SCAN is usually too narrow, unless the bands are inverted, so it needn't be nearer the real one than the gap without."], "caution": "The crystal's structure or ground state is in some doubt; see the notes after the results.", "values": {"conductivity_W_per_m_K": 3.9, "conductivity_by_axis_W_per_m_K": {"a": 3.9, "b": 3.9, "c": 3.9}, "isotopically_pure_conductivity_W_per_m_K": 3.9, "conductivity_in_100_nm_grains_W_per_m_K": 2.6, "conductivity_by_axis_within_one_100_nm_grain_W_per_m_K": {"a": 2.6, "b": 2.6, "c": 2.5}, "frequency_below_which_heat_is_carried_in_100_nm_grains_cm-1": {"50%": 55, "90%": 100}, "percent_of_heat_by_the_lowest_three_branches_in_100_nm_grains": 74, "lattice_thermal_diffusivity_mm2_per_s": 2.0, "isochoric_heat_capacity_MJ_per_m3_K": 1.91, "heat_carriers": {"median_free_path_nm": 40, "median_speed_km_per_s": 2.2, "median_lifetime_ps": 15, "percent_of_heat_capacity_that_carries_half_the_heat": 0.98}, "frequency_below_which_heat_is_carried_cm-1": {"50%": 46, "90%": 88}, "percent_of_heat_by_frequency_cm-1": {"0 to 20": 9, "20 to 40": 31, "40 to 60": 31, "60 to 80": 15, "80 to 100": 7, "100 to 120": 1, "120 to 140": 2, "over 140": 4}, "percent_of_heat_by_branch": {"1": 27, "2": 22, "3": 34, "4": 3, "5": 2, "6": 2, "7 to 36": 11}, "modes_that_carry_the_most_heat": [{"branch": 3, "at": "q = (1/9, 0, 0)", "equivalent_wavevectors": 4, "frequency_cm-1": 25, "speed_km_per_s": 4.2, "lifetime_ps": 77, "percent_of_heat": 5.7}, {"branch": 3, "at": "q = (0, 0, 1/5)", "equivalent_wavevectors": 2, "frequency_cm-1": 23, "speed_km_per_s": 4.2, "lifetime_ps": 120, "percent_of_heat": 4.0}, {"branch": 3, "at": "q = (1/9, 0, 1/5)", "equivalent_wavevectors": 8, "frequency_cm-1": 35, "speed_km_per_s": 4.2, "lifetime_ps": 30, "percent_of_heat": 3.7}, {"branch": 3, "at": "q = (1/9, 1/9, 1/5)", "equivalent_wavevectors": 8, "frequency_cm-1": 44, "speed_km_per_s": 4.2, "lifetime_ps": 20, "percent_of_heat": 2.1}, {"branch": 3, "at": "q = (2/9, 1/9, 1/5)", "equivalent_wavevectors": 16, "frequency_cm-1": 60, "speed_km_per_s": 3.7, "lifetime_ps": 14, "percent_of_heat": 2.0}, {"branch": 1, "at": "q = (1/9, 0, 1/5)", "equivalent_wavevectors": 8, "frequency_cm-1": 17, "speed_km_per_s": 2.2, "lifetime_ps": 56, "percent_of_heat": 1.8}, {"branch": 3, "at": "q = (1/9, 1/9, 0)", "equivalent_wavevectors": 4, "frequency_cm-1": 37, "speed_km_per_s": 4.2, "lifetime_ps": 27, "percent_of_heat": 1.7}, {"branch": 2, "at": "q = (1/9, 0, 0)", "equivalent_wavevectors": 4, "frequency_cm-1": 15, "speed_km_per_s": 2.5, "lifetime_ps": 61, "percent_of_heat": 1.6}], "heat_capacity_weighted_anharmonic_linewidth_percent_of_frequency": 1.7, "cubic_forces_at_classical_thermal_displacements_percent_of_harmonic": 21, "four_phonon_percent_of_heat_carrying_phonons_scattering": 7, "tunnelling_percent_of_conductivity": 5}, "structure": {"cell": {"a": 6.346, "c": 12.727}, "sites": [["Mg", "4a", 0, 0, 0], ["Zr", "4b", 0, 0, 0.5], ["Pt", "8d", 0.2608, 0.25, 0.125], ["Sb", "8c", 0, 0, 0.245]], "relaxed_in": "r²SCAN", "starting_structure": "a calculated one from the Open Quantum Materials Database"}, "ground_state": {"method": "r²SCAN", "program": "dft", "energy_above_hull_meV_per_atom": 0, "magnetic_order": "none"}, "notes_on_the_results": {"notes": ["The conductivity would be 8% higher without four-phonon scattering, and unchanged in the relaxation-time approximation.", "Our own correction for the longest sound waves, which phono3py's mesh samples poorly, gives 11% of the conductivity.", "The grains' walls are taken to scatter every phonon. The conductivity in grains includes 0.19 W/(m K) of tunnelling, which was calculated again with the walls' scattering added to the modes' widths. The values by axis within one grain include tunnelling.", "Tunnelling isn't calculated again for the mean values without four-phonon scattering and with one isotope of each element, but is held at 0.19 W/(m K).", "By the fitted force constants, the lowest optical mode at Γ is 90 cm⁻¹, with 80% of its kinetic energy on Pt and 19% on Sb; and the lowest mode of the waves that double the cell, at the zone-boundary point q = (0, 0, 1), is 58 cm⁻¹, moving the atoms mostly perpendicular to c, with 61% of its kinetic energy on Pt and 28% on Sb. A mode can be low because its atoms are heavy, so these shares needn't show which atom is held most loosely.", "A separate calculation of its harmonic spectrum, by frozen waves, found no imaginary mode at its own wavevectors.", "The remaining notes are on the crystal's structure and ground state.", "Without spin–orbit coupling, a narrow gap in r²SCAN of a compound of Sb, Te, Hg or Tl can be too wide as well as too narrow."]}, "run_times": {"this_property": ["Drawing of randomly displaced supercells: 2 s on 4 vCPUs (AMD EPYC).", "r²SCAN single point, 122 runs: from 13 s (36 atoms, 16 k-points) to 1.7 min (60 atoms, 60 k-points) on 16 vCPUs (AMD EPYC), summing to 74 min.", "r²SCAN DFPT permittivity and Born charges with their ground state (12 atoms, 147 k-points, 10×10×10 k-mesh for the density and further k-points of its own for the field's response): 78 s on 16 vCPUs (AMD EPYC).", "phono3py and FourPhonon, phonon Boltzmann transport with three-phonon scattering and randomly sampled four-phonon processes, after a fit of force constants to given forces (12 atoms, 810 three-phonon q-points): 3.8 min on 16 vCPUs (AMD EPYC).", "Together these used 21 vCPU-hours."]}}